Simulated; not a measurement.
{"formula": "Ba4CeMn3O12", "space_group": "R-3m", "property": "electric field gradients and quadrupole couplings", "method": {"name": "r²SCAN+U (U = 1 eV on Ce and 1.7 eV on Mn)", "program": "dft", "known_error": "In our tests on 74 crystals, none a known magnet or with a U, 83 quadrupole couplings lay typically 10% from the measured ones, but small ones can be far off, and in four salts with nearly degenerate d orbitals Fe's Mössbauer splittings were mostly 1.6 to 3 times too large."}, "notes": ["The gradients are for atoms at rest. Vzz is the tensor's principal value of largest size. A coupling is the size of eQVzz/h, for the isotope's tabulated quadrupole moment Q (Stone, IAEA, INDC(NDS)-0833, 2021). A site's number counts its element's sites in the structure's order.", "Spin–orbit coupling is left out, which can move the gradients at and beside Ce. In our tests it moved some heavy elements' by next to nothing, and Bi's in Bi₂Se₃ by over half.", "The gradients are those of the magnetic state, whose order, uneven filling of the orbitals or slight distortion can give a site a gradient or an asymmetry that the structure's symmetry forbids. Where it makes a site's atoms differ, the largest is given. An NQR line leaves out the hyperfine field of that order, which would split it.", "The remaining notes are on the crystal's structure and ground state.", "In our tests on oxides, the gap in r²SCAN with a U missed measured ones by 0.5 eV on average, and was about as often too wide as too narrow.", "r²SCAN+U can choose the wrong magnetic order, or give one to a crystal that really has none."], "values": {"sites": {"Ba1": {"Vzz_1e21_V_per_m2": 6.08, "asymmetry": 0.0, "isotope": "137Ba", "quadrupole_coupling_size_MHz": 34.7, "highest_NQR_line_MHz": 17.3}, "Ba2": {"Vzz_1e21_V_per_m2": 4.82, "asymmetry": 0.0, "isotope": "137Ba", "quadrupole_coupling_size_MHz": 27.5, "highest_NQR_line_MHz": 13.7}, "Ce": {"Vzz_1e21_V_per_m2": null}, "Mn1": {"Vzz_1e21_V_per_m2": -1.6, "asymmetry": 0.0, "Vzz_axis": "along c", "isotope": "55Mn", "quadrupole_coupling_size_MHz": 12.7, "highest_NQR_line_MHz": 3.82}, "Mn2": {"Vzz_1e21_V_per_m2": -0.48, "asymmetry": 0.05, "Vzz_axis": "along c", "isotope": "55Mn", "quadrupole_coupling_size_MHz": 3.85, "highest_NQR_line_MHz": 1.15}, "O1": {"Vzz_1e21_V_per_m2": -7.02, "asymmetry": 0.04, "isotope": "17O", "quadrupole_coupling_size_MHz": 4.35, "highest_NQR_line_MHz": 1.3}, "O2": {"Vzz_1e21_V_per_m2": 5.46, "asymmetry": 0.02, "isotope": "17O", "quadrupole_coupling_size_MHz": 3.38, "highest_NQR_line_MHz": 1.01}}}, "structure": {"cell": {"a": 5.815, "c": 28.768}, "sites": [["Ba", "6c", 0, 0, 0.1311], ["Ba", "6c", 0, 0, 0.2816], ["Ce", "3a", 0, 0, 0], ["Mn", "3b", 0, 0, 0.5], ["Mn", "6c", 0, 0, 0.4133], ["O", "18h", 0.1463, 0.8537, 0.4581], ["O", "18h", 0.1558, 0.8442, 0.6218]], "relaxed_in": "r²SCAN+U (U = 1 eV on Ce and 1.7 eV on Mn)", "starting_structure": "a measured one from the Crystallography Open Database"}, "ground_state": {"method": "r²SCAN+U", "program": "dft", "energy_above_hull_meV_per_atom": 0, "magnetic_order": "antiferromagnetic"}, "notes_on_the_results": {"notes": ["In 10²¹ V/m², Vzz comes out as −1.22 (asymmetry 0.20) at Ce. That isn't given as a value, since the f shell may be partly filled, and this calculation can't be relied on for which of its orbitals are filled.", "By Löwdin's projections, Mn1's d orbitals hold 5.05 electrons, and dxy + dx²−y² − (dxz + dyz)/2 − dz² is 0.00, with z along the axis of Vzz; Mn2's d orbitals hold 5.00 electrons, and dxy + dx²−y² − (dxz + dyz)/2 − dz² is −0.01, with z along the axis of Vzz. These counts move charge from anions to cations, so they compare only between sites with like neighbours, and to about 0.03 electron. A positive imbalance makes Vzz more positive, but uneven p orbitals, which aren't counted, often outweigh it."]}, "run_times": {"this_property": ["r²SCAN+U single point with electric field gradients (40 atoms, 100 k-points, spin-polarised): 97 s on 16 vCPUs (AMD EPYC).", "r²SCAN+U single point (40 atoms, 100 k-points, spin-polarised): 2.0 min on 16 vCPUs (AMD EPYC).", "Together these used 57 vCPU-minutes."]}}